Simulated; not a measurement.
{"material": "PtSTe on InSe", "family": "stacked monolayers of unlike semiconductors", "design": {"first": "InSe", "second": "PtSTe"}, "what": "The band offsets of one monolayer on another. The barrier for an electron is the second sheet's conduction edge less the first's, and for a hole the first's valence edge less the second's. Where a sheet's two faces are of different elements, the one named last faces the other sheet. A polar sheet's free structure may be given either way up. No sheet's stability was tested. Structures are Cartesian, in Å.", "method": "Each free sheet is relaxed in r²SCAN+rVV10 within its structure type, after a rough relaxation in PBEsol. Its band edges against the vacuum are HSE06's, with r²SCAN's shift by spin–orbit coupling. A slightly strained common cell, relaxed in r²SCAN+rVV10, adds the dipole that joining makes. It stands for a twisted or incommensurate stack, on which the spacing and binding depend. The sheets' mixing of states and screening of each other are left out, as are excitons, and an alloy is one ordered cell. All is in VASP, without spin polarisation.", "check_against_measurements": {"summary": "No barrier for electrons was scored against a measurement in this family. Five between dichalcogenides of Mo, W or Pt were missed by 0.07 eV on average (Baranowski 2017, Li 2021, Catanzaro 2023, Zhao 2024, Zhang 2025). The one that was found for another sheet, from MoS₂ into BN, is converted from two measurements for holes that disagree (Xing 2020, Huberich 2026), and the calculation is 1.3 eV under their mean. The barrier for holes failed its check, mostly through doubtful measurements that it missed by up to 2.8 eV, as from WSe₂ into SnS₂ (Zribi 2019). It was 0.4 to 0.5 eV too small into BN from three dichalcogenides (Ulstrup 2019, Sushko 2020, Magorrian 2022), and 0.4 too large from MoSe₂ into PbI₂ (Xiao 2020). From WS₂ into GaS it is 0.97 eV, against 0.58 for stoichiometric GaS and 0.92 for a sulphur-poor film (Lu 2021). The least change below is a guess from those misses. No binding energy was checked.", "properties": {"barrier for electrons": {"bar": "unchecked", "least_change_taken_as_resolved": "0.6 eV"}}, "failed": {"barrier for holes": "an error in a change of 1.12 eV, against a bar of 0.35 and 1.07 for predicting no change, mostly through three doubtful measurements among nine"}}, "caution": "Some of these results are doubtful; see the notes after them.", "first": {"name": "InSe", "formula": "InSe", "structure_type": "like GaSe, with pairs of bonded cations", "edges_against_the_facing_vacuum_eV": {"r2SCAN": {"valence": -6.247, "conduction": -4.191}, "HSE06": {"valence": -6.51, "conduction": -4.098}, "HSE06_with_spin_orbit_shift": {"valence": -6.481, "conduction": -4.092}}, "edges_in_this_cell's_zone": ["0.26 Å⁻¹ from Γ", "Γ"], "gap_eV": 2.388, "least_direct_gap_eV": 2.426, "vacuum_rise_from_far_to_facing_side_eV": 0.0, "before_relaxing": {"symbols": ["Se", "In", "In", "Se"], "cell": [[4.0348, 0.0, 0.0], [-2.0174, 3.494239, 0.0], [0.0, 0.0, 19.238218]], "positions": [[0.0, 2.329493, 7.0], [0.0, 0.0, 8.199109], [0.0, 0.0, 11.039109], [0.0, 2.329493, 12.238218]]}, "relaxed": {"symbols": ["Se", "In", "In", "Se"], "cell": [[4.011502, 0.0, 0.0], [-2.005751, 3.474063, 0.0], [0.0, 0.0, 19.338105]], "positions": [[-0.0, 2.316042, 7.0], [-0.0, 0.0, 8.276036], [-0.0, 0.0, 11.062069], [-0.0, 2.316042, 12.338105]]}}, "second": {"name": "PtSTe", "formula": "PtTeS", "structure_type": "octahedra, like CdI₂", "edges_against_the_facing_vacuum_eV": {"r2SCAN": {"valence": -4.989, "conduction": -3.911}, "HSE06": {"valence": -5.158, "conduction": -3.717}, "HSE06_with_spin_orbit_shift": {"valence": -4.976, "conduction": -3.746}}, "edges_in_this_cell's_zone": ["Γ", "K"], "gap_eV": 1.23, "least_direct_gap_eV": 1.786, "vacuum_rise_from_far_to_facing_side_eV": -1.621, "before_relaxing": {"symbols": ["S", "Pt", "Te"], "cell": [[3.4463, 0.0, 0.0], [-1.72315, 2.984583, 0.0], [0.0, 0.0, 17.243592]], "positions": [[-0.0, 1.989722, 7.0], [0.0, 0.0, 8.359818], [1.72315, 0.994861, 10.243592]]}, "relaxed": {"symbols": ["S", "Pt", "Te"], "cell": [[3.755893, 0.0, 0.0], [-1.877947, 3.252699, 0.0], [0.0, 0.0, 16.6527]], "positions": [[-0.0, 2.168466, 7.0], [-0.0, 0.0, 8.208981], [1.877947, 1.084233, 9.6527]]}}, "alignment": "type II, with electrons in InSe and holes in PtSTe, 0.94 eV apart", "barriers_from_first_into_second_eV": {"electron": 0.287, "hole": -1.446}, "stack": {"principal_strains": [[-0.0127, -0.0127], [0.0132, 0.0132]], "spacing_A": 3.697, "rigid_binding_meV_per_A2": 13.03, "rise_of_second_sheet_by_the_dipole_eV": -0.059, "before_relaxing": {"symbols": ["Se", "In", "In", "Se", "Se", "In", "In", "Se", "Se", "In", "In", "Se", "Se", "In", "In", "Se", "Se", "In", "In", "Se", "Se", "In", "In", "Se", "Se", "In", "In", "Se", "Se", "In", "In", "Se", "Se", "In", "In", "Se", "Se", "In", "In", "Se", "Se", "In", "In", "Se", "Se", "In", "In", "Se", "S", "Pt", "Te", "S", "Pt", "Te", "S", "Pt", "Te", "S", "Pt", "Te", "S", "Pt", "Te", "S", "Pt", "Te", "S", "Pt", "Te", "S", "Pt", "Te", "S", "Pt", "Te", "S", "Pt", "Te", "S", "Pt", "Te", "S", "Pt", "Te", "S", "Pt", "Te"], "cell": [[13.720301, 0.0, 0.0], [6.860151, 11.88213, 0.0], [0.0, 0.0, 25.419805]], "positions": [[16.007018, 7.92142, 7.0], [17.150377, 9.901775, 8.276036], [17.150377, 9.901775, 11.062069], [16.007018, 7.92142, 12.338105], [12.576943, 5.941065, 7.0], [13.720301, 7.92142, 8.276036], [13.720301, 7.92142, 11.062069], [12.576943, 5.941065, 12.338105], [12.576942, 1.980355, 7.0], [13.720301, 3.96071, 8.276036], [13.720301, 3.96071, 11.062069], [12.576942, 1.980355, 12.338105], [9.146868, 7.92142, 7.0], [10.290226, 9.901775, 8.276036], [10.290226, 9.901775, 11.062069], [9.146868, 7.92142, 12.338105], [9.146867, 3.96071, 7.0], [10.290226, 5.941065, 8.276036], [10.290226, 5.941065, 11.062069], [9.146867, 3.96071, 12.338105], [9.146867, -0.0, 7.0], [10.290226, 1.980355, 8.276036], [10.290226, 1.980355, 11.062069], [9.146867, -0.0, 12.338105], [5.716792, 5.941065, 7.0], [6.860151, 7.92142, 8.276036], [6.860151, 7.92142, 11.062069], [5.716792, 5.941065, 12.338105], [5.716792, 1.980355, 7.0], [6.860151, 3.96071, 8.276036], [6.860151, 3.96071, 11.062069], [5.716792, 1.980355, 12.338105], [12.576943, 9.901775, 7.0], [6.86015, 0.0, 8.276036], [6.86015, 0.0, 11.062069], [12.576943, 9.901775, 12.338105], [2.286717, 3.96071, 7.0], [3.430076, 5.941065, 8.276036], [3.430076, 5.941065, 11.062069], [2.286717, 3.96071, 12.338105], [2.286717, 0.0, 7.0], [3.430075, 1.980355, 8.276036], [3.430075, 1.980355, 11.062069], [2.286717, 0.0, 12.338105], [5.716793, 9.901775, 7.0], [0.0, 0.0, 8.276036], [0.0, 0.0, 11.062069], [5.716793, 9.901775, 12.338105], [15.613413, 9.61477, 18.419805], [17.196525, 11.13812, 17.210824], [15.085709, 11.747461, 15.767105], [14.558005, 5.95873, 18.419805], [16.141117, 7.48208, 17.210824], [14.030301, 8.091421, 15.767105], [13.502597, 2.30269, 18.419805], [15.085709, 3.82604, 17.210824], [12.974893, 4.43538, 15.767105], [11.919486, 8.70076, 18.419805], [13.502598, 10.22411, 17.210824], [11.391782, 10.833451, 15.767105], [10.864078, 5.04472, 18.419805], [12.44719, 6.56807, 17.210824], [10.336374, 7.17741, 15.767105], [9.808669, 1.38868, 18.419805], [11.391781, 2.91203, 17.210824], [9.280966, 3.52137, 15.767105], [8.225558, 7.78675, 18.419805], [9.80867, 9.3101, 17.210824], [7.697855, 9.919441, 15.767105], [7.17015, 4.13071, 18.419805], [8.753262, 5.65406, 17.210824], [6.642446, 6.2634, 15.767105], [6.114742, 0.47467, 18.419805], [7.697854, 1.99802, 17.210824], [5.587038, 2.60736, 15.767105], [4.531631, 6.87274, 18.419805], [6.114743, 8.39609, 17.210824], [17.724228, 9.005431, 15.767105], [3.476223, 3.2167, 18.419805], [5.059335, 4.74005, 17.210824], [16.66882, 5.34939, 15.767105], [9.280966, 11.44279, 18.419805], [4.003927, 1.08401, 17.210824], [1.893111, 1.69335, 15.767105], [19.30734, 10.52878, 18.419805], [0.31, 0.17, 17.210824], [11.919485, 0.77934, 15.767105]]}, "relaxed": {"symbols": ["Se", "In", "In", "Se", "Se", "In", "In", "Se", "Se", "In", "In", "Se", "Se", "In", "In", "Se", "Se", "In", "In", "Se", "Se", "In", "In", "Se", "Se", "In", "In", "Se", "Se", "In", "In", "Se", "Se", "In", "In", "Se", "Se", "In", "In", "Se", "Se", "In", "In", "Se", "Se", "In", "In", "Se", "S", "Pt", "Te", "S", "Pt", "Te", "S", "Pt", "Te", "S", "Pt", "Te", "S", "Pt", "Te", "S", "Pt", "Te", "S", "Pt", "Te", "S", "Pt", "Te", "S", "Pt", "Te", "S", "Pt", "Te", "S", "Pt", "Te", "S", "Pt", "Te", "S", "Pt", "Te"], "cell": [[13.720301, 0.0, 0.0], [6.860151, 11.88213, 0.0], [0.0, 0.0, 25.691525]], "positions": [[16.007036, 7.921497, 7.0], [17.150425, 9.900892, 8.302551], [17.152381, 9.898351, 11.082627], [16.007262, 7.919859, 12.398391], [12.577029, 5.941336, 7.000132], [13.720805, 7.921157, 8.302805], [13.722157, 7.921149, 11.082627], [12.575225, 5.946405, 12.394859], [12.57809, 1.980397, 7.001815], [13.720352, 3.961732, 8.302672], [13.719908, 3.963324, 11.082588], [12.57909, 1.988108, 12.392154], [9.145837, 7.922358, 7.002134], [10.290768, 9.901483, 8.30305], [10.291217, 9.902144, 11.084601], [9.140961, 7.922872, 12.393038], [9.146882, 3.961514, 7.002161], [10.290753, 5.942202, 8.301522], [10.291955, 5.94674, 11.079008], [9.144189, 3.966816, 12.372565], [9.147968, -0.000137, 7.001644], [10.290939, 1.980767, 8.300914], [10.293852, 1.980846, 11.077328], [9.155131, 0.00234, 12.382543], [5.715859, 5.941544, 7.001571], [6.859372, 7.921426, 8.302537], [6.858416, 7.922729, 11.082937], [5.708127, 5.936409, 12.383894], [5.71637, 1.978991, 7.002263], [6.859374, 3.960702, 8.300255], [6.857308, 3.961053, 11.073925], [5.719948, 1.973072, 12.37653], [12.576666, 9.901145, 7.000556], [6.8609, -0.001264, 8.30108], [6.8626, -0.004608, 11.077549], [12.582697, 9.898835, 12.39393], [2.286527, 3.960019, 7.000515], [3.428758, 5.940919, 8.30228], [3.425518, 5.940239, 11.081396], [2.284771, 3.956995, 12.394817], [2.286329, -0.00101, 7.00245], [3.42949, 1.980078, 8.302133], [3.426461, 1.978567, 11.081723], [2.288539, -0.002842, 12.398579], [5.717118, 9.902427, 7.001951], [4.5e-05, 0.00015, 8.303355], [0.000484, -0.000239, 11.085743], [5.715774, 9.902532, 12.39877], [15.608025, 9.616015, 18.68717], [17.194384, 11.136284, 17.495763], [15.074939, 11.745733, 16.094901], [14.560972, 5.959535, 18.685885], [16.139947, 7.486194, 17.495136], [14.028291, 8.090611, 16.079936], [13.506311, 2.300614, 18.686012], [15.086659, 3.82844, 17.49587], [12.977167, 4.430543, 16.08303], [11.918333, 8.692977, 18.685903], [13.497863, 10.221683, 17.499443], [11.389126, 10.835188, 16.084041], [10.870211, 5.041822, 18.687454], [12.449948, 6.565004, 17.496288], [10.343523, 7.171336, 16.085344], [9.810681, 1.384568, 18.68734], [11.395535, 2.908057, 17.499889], [9.283481, 3.516342, 16.103149], [8.225038, 7.790001, 18.683936], [9.809032, 9.307888, 17.492761], [7.700732, 9.918581, 16.0782], [7.172425, 4.134782, 18.691525], [8.755951, 5.655175, 17.503625], [6.649413, 6.265494, 16.093479], [6.109152, 0.472144, 18.687905], [7.696857, 1.997614, 17.507056], [5.58657, 2.615805, 16.100161], [4.529474, 6.880436, 18.686052], [6.114255, 8.39934, 17.493524], [17.721128, 9.005489, 16.079852], [3.475386, 3.219806, 18.687184], [5.05932, 4.745125, 17.50369], [16.671161, 5.356305, 16.084985], [9.280952, 11.440677, 18.681745], [4.001182, 1.084647, 17.49659], [1.891485, 1.698859, 16.081327], [19.307464, 10.529782, 18.682311], [0.31124, 0.169012, 17.492926], [11.916338, 0.773146, 16.085105]]}}, "notes_on_the_results": {"warnings": ["One barrier is too near zero for this method to settle the type of alignment."]}, "run_times": ["r²SCAN+rVV10 relaxation of a free sheet in VASP, on 8×8 k-points, 2 runs (3 to 4 atoms): 341 to 367 s each on 16 vCPUs (AMD EPYC, Intel Xeon).", "r²SCAN and HSE06 bands of a free sheet in VASP, on 12×12 k-points, 2 runs (3 to 4 atoms): 122 to 353 s each on 16 vCPUs (AMD EPYC).", "r²SCAN bands of a free sheet with spin–orbit coupling in VASP, on 24×24 k-points, 2 runs (3 to 4 atoms): 206 to 667 s each on 16 vCPUs (AMD EPYC, Intel Xeon).", "r²SCAN+rVV10 search for the stack's spacing in VASP, on 2×2 k-points (87 atoms): 2,102 s on 60 vCPUs (AMD EPYC).", "r²SCAN+rVV10 relaxation of the stack in VASP, on 2×2 k-points (87 atoms): 2,383 s on 60 vCPUs (AMD EPYC).", "r²SCAN+rVV10 energy and dipole of the stack in VASP, on 2×2 k-points (87 atoms): 745 s on 60 vCPUs (Intel Xeon).", "r²SCAN+rVV10 energy and dipole of the stack's lower sheet in VASP, on 2×2 k-points (48 atoms): 513 s on 60 vCPUs (Intel Xeon).", "r²SCAN+rVV10 energy and dipole of the stack's upper sheet in VASP, on 2×2 k-points (39 atoms): 300 s on 60 vCPUs (AMD EPYC)."]}